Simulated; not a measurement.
{"formula": "MnGa2S4", "space_group": "I-4", "property": "refractive index and optical absorption", "method": {"name": "r²SCAN by independent particles, moved to HSE06's gap, without excitons, local fields, phonons or spin–orbit coupling", "program": "dft", "known_error": "We have no test on magnets, and in our tests on 54 other crystals with direct gaps over 1.2 eV, it missed the refractive index measured below the gap by 3% on average."}, "notes": ["In a magnet one shift for all transitions is crude, and those within an ion's own shell, which colour many such crystals, are missing.", "The onsets share the error of HSE06's gap. In our tests on eight chalcogenides of divalent manganese, HSE06 missed the measured gap by 0.3 eV on average, and was about 1 eV too narrow in the one oxide.", "The remaining notes are on the crystal's structure and ground state.", "r²SCAN can choose the wrong magnetic order, or give one to a crystal that really has none."], "caution": "Some of these results are doubtful; see the notes after them.", "structure": {"cell": {"a": 5.458, "c": 10.278}, "sites": [["Mn", "2a", 0, 0, 0], ["Ga", "2b", 0, 0, 0.5], ["Ga", "2c", 0, 0.5, 0.25], ["S", "8g", 0.2393, 0.24, 0.369]], "relaxed_in": "r²SCAN", "starting_structure": "a calculated one from the Materials Project"}, "values": {"refractive_index_at_long_wavelengths": 2.29, "electronic_permittivity": 5.23, "refractive_index_at_589_nm": 2.38, "refractive_index_at_589_nm_by_polarisation": {"across c": 2.39, "along c": 2.37}, "birefringence_at_long_wavelengths": 0.019, "birefringence_at_589_nm": 0.023, "abbe_number": 18, "onset_of_direct_absorption_at_1_per_μm_eV": 3.57, "onset_above_band_gap_eV": 0.05, "onset_of_direct_absorption_at_10_per_μm_eV": 4.0, "direct_absorption_at_589_nm_per_μm": 0, "efficiency_of_an_ideal_solar_cell_0.5_μm_thick_by_direct_absorption_percent": 1.0}, "ground_state": {"method": "r²SCAN", "program": "dft", "energy_above_hull_meV_per_atom": 0, "magnetic_order": "antiferromagnetic"}, "notes_on_the_results": {"notes": ["Every transition is moved up by 0.92 eV, which makes the least direct gap 3.52 eV, as in HSE06. That is also its band gap.", "The transition across r²SCAN's least direct gap is weak: its Kane energy 2|p|²/m is 0.81 eV, as a mean over polarisations (0.02 across c and 2.4 along c). The first transition at that point whose mean Kane energy is 1 eV or more lies 0.16 eV higher.", "Some polarisation reaches 1 per μm at 3.53 eV, and at 3.66 eV all of them do, a spread of 0.14 eV. By axis, it is first reached at 3.63 eV across c and 3.53 eV along c.", "Up to 11 eV, the mean ε₂, smoothed, has a peak of 8.4 at 7.1 eV.", "The order of its spins splits polarisations that the given structure makes alike, so the spread of the onsets is unsure, and the birefringence may owe something to that order.", "The remaining notes are on the crystal's structure and ground state.", "Without a U, the gap in r²SCAN of a compound with moments on an open d shell can be several times too narrow."]}, "run_times": {"this_property": ["HSE06 single point with band energies (14 atoms, 24 k-points, bands at 3 k-points, spin-polarised): 13 min on 16 vCPUs (AMD EPYC).", "r²SCAN single point with independent-particle optics, 2 runs (14 atoms, 128 k-points, spin-polarised): 50 s (1 k-point for the optics, 37 empty bands) and 11 min (68 empty bands) on 16 vCPUs (AMD EPYC).", "Together these used 6.6 vCPU-hours."]}}